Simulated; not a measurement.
{"formula": "AgCuScSe3", "space_group": "Cmcm", "property": "Bader charges", "method": {"name": "r²SCAN+rVV10, with Bader's analysis of the density", "program": "our DFT code", "known_error": "In our tests on over 100 crystals, our DFT code's and VASP's mean charges of an element differed by 0.01 e in the median, and by about 0.3 e at most, in perchlorates, where our DFT code's match a calculation with all the electrons."}, "notes": ["A Bader charge is not an oxidation state: in a salt it's usually smaller, and in an alloy it also counts how the atoms share the space.", "Our own script averages the atoms' charges, and gives any maximum of the density on a bond between two like atoms of a non-metal or metalloid to those atoms.", "Electrons between the atoms, as in an electride, count as an atom's unless the density has a maximum there."], "values": {"mean_charges_e": {"Ag": 0.47, "Cu": 0.33, "Sc": 1.74, "Se": -0.85}, "mean_basin_volumes_Å3": {"Ag": 18.9, "Cu": 12.8, "Sc": 10.6, "Se": 26.4}}, "structure": {"cell": {"a": 3.737, "b": 12.91, "c": 10.078}, "sites": [["Ag", "4c", 0, 0.218, 0.25], ["Cu", "4c", 0, 0.5268, 0.25], ["Sc", "4a", 0, 0, 0], ["Se", "4c", 0, 0.907, 0.25], ["Se", "8f", 0, 0.3592, 0.5626]], "relaxed_in": "r²SCAN+rVV10", "starting_structure": "a calculated one from the Open Quantum Materials Database"}, "ground_state": {"method": "r²SCAN+rVV10", "program": "our DFT code", "energy_above_hull_meV_per_atom": 97, "magnetic_order": "none"}, "run_times": {"this_property": ["Our DFT code, r²SCAN+rVV10 single point with Bader charges (12 atoms, 432 k-points): 27 s on 16 vCPUs (Intel Xeon)."]}}